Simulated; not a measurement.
{"property": "energy of a planar fault in a random alloy", "host": "Si", "host_structure": "diamond-cubic", "alloy": "Si(1−x)Ge(x) at x = 0.667", "fault": "intrinsic stacking fault on (1 1 1)", "series": ["The intrinsic stacking fault on (1 1 1) in diamond-cubic Si(1−x)Ge(x)"], "definition": "The energy is the excess over the same cell before it slips, for each unit of area. It's the mean over six planes, each slipped in turn in its three directions, with no atoms changing places, and so with no segregation. The alloy is taken as random, in the host's structure, and needn't be stable so.", "method": "r²SCAN, with plane waves and PAW, in a leaning periodic cell of 144 atoms with no vacuum, and one fault in its 19 Å. The cell is a special quasirandom one of our own making, with as many guests in each plane, annealed so that their pairs, and the changes in those on slipping, are near a random alloy's. Its volume and atoms were relaxed. After each slip the atoms and the cell's height relaxed again. The plane waves faded out smoothly about a cutoff of 360 eV, with Gaussian smearing of 0.02 eV, and energies are taken to zero width. It was relaxed on 2×2×1 k-points, and its energy is on 3×3×2. The DFT code's search for lower electronic states ran on each final structure, and included magnetic ones. HSE06 and PBEsol repeated every slip as single points on r²SCAN's structures, at 300 and 300 eV. The structures were scaled by 0.998 for PBEsol, which brings the pure host to that functional's own volume. HSE06 took the coarser mesh, and its energies add r²SCAN's change from that to the finer one. There is no spin–orbit coupling, and no vibration or temperature. r²SCAN took 3 such cells, from different seeds, and the energy is their mean. The other methods took the first alone, and add r²SCAN's change from that to the mean. The details below are the first's.", "known_errors": "The changes from the pure host missed their check against six measured alloys, of Cu, Ag, Ni and Ge. All fell, as measured, but five fell too far, and the median error was 91% (19 mJ/m²). In Cu that can take the energy below zero, where the measured ones stay positive. The one semiconductor was GeSi, whose measured change is within its own error. Real alloys needn't be random. Denser k-meshes moved three metallic alloys' energies by about 2 mJ/m² or less, which is up to a third of a small one. Six pure metals in this short cell were within 3 mJ/m² of their own records, which is 16% for Ag. Dilute cells from different seeds can be alike, and then understate the error.", "fault_energy_mJ_per_m2": {"r2SCAN": 66.5, "HSE06": 59.4, "PBEsol": 53.0}, "agreement": "The methods agree on the sign. They span 13.5, or 23% of their mean size.", "by_cell_r2SCAN_mJ_per_m2": [66.5, 66.4, 66.5], "by_slip_mJ_per_m2": {"r2SCAN": [64.3, 66.0, 67.6, 68.0, 67.5, 63.6, 65.5, 64.8, 67.6, 65.3, 69.8, 65.1, 67.3, 68.2, 66.0, 67.2, 66.4, 66.3], "HSE06": [57.0, 58.8, 60.2, 61.0, 60.8, 56.1, 58.3, 57.9, 60.4, 58.3, 63.4, 57.6, 60.2, 61.4, 58.9, 60.1, 59.5, 59.4], "PBEsol": [50.9, 52.3, 54.0, 54.3, 54.5, 50.0, 52.0, 51.6, 53.9, 51.9, 56.5, 51.4, 53.6, 54.9, 52.5, 53.7, 53.1, 52.9]}, "standard_deviation_of_single_slips_r2SCAN_mJ_per_m2": 1.6, "at_the_fault_r2SCAN": {"on_the_coarser_mesh_mJ_per_m2": 66.5, "expansion_along_the_normal_ang": 0.038, "bonds_across_a_plane": {"Ge–Ge": {"count": 16.0, "mean_ang": 2.452}, "Ge–Si": {"count": 16.0, "mean_ang": 2.408}, "Si–Si": {"count": 4.0, "mean_ang": 2.369}}}, "before_the_slip_r2SCAN": {"a_ang": 5.591, "a_over_the_host's": 1.027, "bonds_in_the_cell": {"Ge–Ge": {"count": 128.0, "mean_ang": 2.449}, "Ge–Si": {"count": 128.0, "mean_ang": 2.407}, "Si–Si": {"count": 32.0, "mean_ang": 2.37}}, "mean_bader_charges_e": {"Ge": -0.11, "Si": 0.23}, "cell_ang": [[11.861, -6.848, 0.0], [0.0, 13.696, 0.0], [0.0, 0.0, 19.369]], "atoms_ang": ["Ge 1.996 1.148 0.410", "Si 3.961 4.600 0.443", "Si 5.928 1.136 0.402", "Ge 7.933 4.575 0.370", "Ge 9.880 1.176 0.428", "Ge 0.012 11.359 0.384", "Ge 2.010 8.002 0.394", "Si 3.941 -2.297 0.427", "Ge 5.925 7.953 0.374", "Si 7.884 -2.271 0.386", "Ge 9.848 -5.713 0.371", "Ge -0.010 4.573 0.444", "Ge 2.016 1.162 2.850", "Si 3.943 4.581 2.826", "Ge 5.907 1.159 2.804", "Ge 7.878 4.581 2.820", "Si 9.912 1.160 2.842", "Ge 0.001 11.353 2.840", "Ge 1.933 7.962 2.849", "Si 3.946 -2.293 2.797", "Ge 5.912 7.946 2.823", "Ge 7.916 -2.265 2.790", "Ge 9.901 -5.697 2.813", "Si 0.032 4.594 2.844", "Si 3.965 2.340 3.607", "Si 5.892 5.682 3.620", "Ge 7.931 2.269 3.625", "Ge 9.886 5.703 3.643", "Si -0.028 9.094 3.676", "Ge 1.996 -1.164 3.656", "Ge 3.933 9.148 3.619", "Ge 5.895 -1.153 3.624", "Ge 7.900 -4.569 3.623", "Ge 9.927 -1.114 3.644", "Ge 0.018 2.329 3.634", "Si 1.982 5.679 3.609", "Ge 3.960 2.292 6.015", "Ge 5.963 5.723 6.028", "Ge 7.944 2.282 6.074", "Ge 9.903 5.691 6.090", "Si -0.035 9.104 6.054", "Si 1.945 -1.146 6.068", "Ge 3.935 9.162 6.063", "Si 5.928 -1.146 6.026", "Ge 7.915 -4.578 6.066", "Si 9.914 -1.127 6.060", "Ge 0.003 2.255 6.077", "Ge 1.930 5.724 6.021", "Si 0.017 -0.014 6.853", "Ge 1.977 3.435 6.899", "Ge 3.947 -0.034 6.818", "Ge 5.942 3.428 6.886", "Ge 7.910 -0.047 6.835", "Si 9.918 3.399 6.845", "Si -0.031 6.868 6.864", "Ge 1.915 10.279 6.873", "Ge 3.945 6.852 6.849", "Ge 5.934 -3.386 6.867", "Si 7.931 6.848 6.854", "Ge 9.894 -3.392 6.874", "Ge -0.020 0.030 9.260", "Si 1.977 3.473 9.308", "Ge 3.941 0.010 9.270", "Si 5.889 3.439 9.284", "Ge 7.906 -0.048 9.290", "Ge 9.894 3.392 9.244", "Si 0.013 6.815 9.244", "Si 1.968 10.258 9.279", "Ge 3.944 6.814 9.297", "Ge 5.956 -3.393 9.315", "Ge 7.938 6.861 9.258", "Ge 9.901 -3.410 9.329", "Ge 1.966 1.197 10.078", "Si 3.943 4.537 10.073", "Ge 5.933 1.172 10.080", "Ge 7.882 4.540 10.057", "Ge 9.918 1.088 10.072", "Ge 0.022 11.411 10.069", "Ge 1.943 7.991 10.099", "Ge 3.915 -2.294 10.118", "Ge 5.936 7.990 10.087", "Si 7.926 -2.290 10.145", "Si 9.883 -5.696 10.107", "Si 0.029 4.597 10.067", "Ge 1.992 1.127 12.528", "Ge 3.944 4.536 12.481", "Ge 5.909 1.143 12.529", "Ge 7.923 4.555 12.503", "Ge 9.890 1.090 12.527", "Ge 0.041 11.432 12.511", "Si 1.984 7.996 12.515", "Si 3.930 -2.282 12.526", "Ge 5.959 8.027 12.529", "Si 7.929 -2.302 12.506", "Si 9.855 -5.684 12.481", "Ge -0.033 4.601 12.482", "Si 3.945 2.279 13.310", "Ge 5.930 5.709 13.310", "Ge 7.917 2.268 13.370", "Ge 9.896 5.747 13.302", "Ge 0.026 9.119 13.325", "Si 2.016 -1.152 13.303", "Ge 3.930 9.151 13.344", "Ge 5.934 -1.191 13.289", "Si 7.941 -4.538 13.294", "Si 9.842 -1.174 13.334", "Ge -0.035 2.284 13.288", "Ge 1.972 5.737 13.325", "Ge 3.958 2.289 15.704", "Ge 5.923 5.702 15.750", "Si 7.946 2.245 15.780", "Ge 9.873 5.663 15.751", "Ge -0.013 9.132 15.772", "Ge 1.993 -1.151 15.702", "Si 3.977 9.140 15.762", "Ge 5.976 -1.162 15.742", "Ge 7.907 -4.523 15.716", "Si 9.851 -1.155 15.711", "Ge -0.052 2.327 15.741", "Si 1.971 5.731 15.727", "Ge 0.001 0.002 16.532", "Ge 1.977 3.473 16.529", "Ge 3.975 -0.007 16.538", "Ge 5.966 3.393 16.548", "Si 7.944 -0.004 16.530", "Si 9.865 3.390 16.569", "Ge -0.027 6.803 16.510", "Ge 2.014 10.258 16.583", "Ge 3.921 6.861 16.570", "Si 5.914 -3.433 16.535", "Ge 7.908 6.867 16.560", "Si 9.853 -3.368 16.531", "Ge 0.006 -0.012 18.970", "Ge 2.008 3.462 18.984", "Ge 3.983 -0.028 18.988", "Ge 5.902 3.412 18.997", "Ge 7.890 -0.001 18.952", "Si 9.887 3.420 18.935", "Ge -0.001 6.858 18.958", "Si 2.023 10.281 18.987", "Si 3.953 6.817 18.982", "Ge 5.915 -3.413 18.955", "Si 7.897 6.842 18.953", "Ge 9.845 -3.392 18.938"]}, "run_times": ["r²SCAN relaxation of the perfect crystal, in the DFT code (2 atoms): 6 s on 8 vCPUs (AMD EPYC).", "r²SCAN relaxation and single point of the perfect alloy, in the DFT code, 3 runs (144 atoms): 470 to 529 s each on 16 vCPUs (AMD EPYC).", "r²SCAN relaxation and single point of the alloy, slipped on one plane, in the DFT code, 54 runs (144 atoms): 334 to 575 s each on 16 vCPUs (AMD EPYC).", "HSE06 single points on r²SCAN's structures, in the DFT code (144 atoms): 181 s on one H200.", "PBEsol search for the perfect crystal's volume, in the DFT code (2 atoms): 4 s on 8 vCPUs (AMD EPYC).", "PBEsol single points on r²SCAN's structures, in the DFT code, 19 runs (144 atoms): 136 to 210 s each on 16 vCPUs (AMD EPYC)."]}